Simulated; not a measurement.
{"film": "Mo", "face": "Mo(321)", "precursor": "Mo(PhEt)2", "co_reactants": ["H2O"], "abbreviations": {"PhEt": "ethylbenzene, C8H10"}, "about": "A calculated cycle of thermal atomic layer deposition (ALD), in growth on one face of the film itself, so it says nothing of nucleation on another material. Its values are calculated, and use a measurement only where they say so. The precursor and the process may never have been tried, and volatility wasn't calculated. * marks an adsorbed species, (g) a gas and (s) a solid. Formulas show which atoms are joined, and no multiple bonds.", "caveat": "In rev-vdW-DF2's tests of this slab with Cl, CO and an adatom, a finer k-mesh than the energies' moved an energy of adsorption by up to 0.02 eV (0.9%), a wider cell (where the site was the same) by 0.010 eV (0.5%), and more held layers by 0.007 eV (0.4%), where the percentages are of those energies' mean size.", "series": ["Thermal ALD on Mo(321) with H2O, in which the metal's precursor changes", "Thermal ALD on Mo(321) from Mo(PhEt)2, in which the co-reactant changes", "Thermal ALD from Mo(PhEt)2 and H2O, in which the film or its face changes"], "conditions": "Mo(PhEt)2 at 10 Pa for 2 s, then H2O at 100 Pa for 10 s, each followed by 5 s in vacuum.", "method": {"slab": "The slab was cut from the crystal at rev-vdW-DF2's lattice (a = 3.149 Å), and is 8.2 Å thick, with its lowest 45% of atoms held. It has narrow (110) terraces, between close-packed steps.", "dft": "Plane-wave PAW DFT in our DFT code. Each adsorbed fragment and each step was calculated alone on a slab about 11 to 14 Å wide. Learned potentials proposed poses and paths, and rev-vdW-DF2 gave the structures and the adsorbates' harmonic vibrations. r²SCAN+rVV10, optB88-vdW and RPBE are single points on those. optB88-vdW is close kin to rev-vdW-DF2, so their agreement shows little. RPBE has no dispersion, and can leave a molecule unbound on those structures, which acts as a false barrier to its landing, so its kinetics means little for bulky precursors.", "network": "The steps were listed by rule: the loss of each ligand, the scissions of small fragments, chosen transfers of H and of ligands, and the ways to volatile products. A step outside that list may be faster. A metal complex or silane that any of our cycles doses is taken only in the pose in which it lands, even where a step makes it on the face. Some have a form that is lower by 0.2 to about 2 eV, so such a step can be far too slow. A larger ligand breaks down only by the one or two routes that a rough search with the learned potential PET-MAD found easiest, and takes H in one order. That choice matters: for one Ru precursor, adding other cycles' carbon fragments cut the growth 7 to 600 times, and the precursor's own deposition thousands of times.", "rates": "Harmonic transition-state theory, on the adsorbates' own modes less a saddle's lowest, with those under 50 cm⁻¹ raised to that, and ideal gases with their full entropy. There's no tunnelling, and equivalent paths count once. Diffusion and a molecule's landing in its adsorbed state are assumed to have no barrier. An atom joins or leaves a solid, with no barrier, as a bare adatom. On a flat face a lone one usually lies well above the solid, so the last ligand may leave more easily at a real step or island. A metal atom can also do so with one of the face's O, as at a kink, and in a further run with one halogen. Either can give etching, which may or may not be real. Where DFT's layers of a compound film's own elements, or of Al or Zn, gather into islands, atoms also pass straight between those and the solids, which can speed etching as well as growth, though a step's values are a lone adatom's. Other atoms first have to leave theirs.", "simulation": "Our own mean-field rate equations, with 15 sites a nm² and nothing fitted to measurements, ran from the clean face for up to 100 cycles. Residues can go on building up for thousands, so even a growth that isn't marked as still changing may later fall, or stop. By-products never return, one with a metal, Si or B but no C or H leaves no faster than its vapour pressure in that functional allows (where it isn't also a reactant, and the calculated solids and 100 Pa of O2 can make it up; RPBE's is often many powers of ten above the others', and can give false etching), and the face keeps its structure. In a cycle, residues stay on top and block the face, and a solid that their chemical potentials favour is only noted. The precursor was also run by itself, on the steps that all its cycles on this face share, and once more with its metal's carbides, nitrides, oxides and phosphides free to grow and one atomic layer of the film within reach. Any carbon of its own can also become graphite, with no barrier, in a third such run, and in no other. In those three its own O, and its N except on a nitride, are crowded as its other fragments are. No other solid has a surface of its own, so the model can miss the growth of an oxide that ends a real window. The cycles ended sooner only where they repeated exactly, or were very slow to integrate. Any others are marked as still changing if their deposit varied by over 5% plus 0.005 atoms a nm² in the last 30, unless they swing. A swing's mean can depend on the time steps. Bare foreign adatoms that are under 1e-20 a site name no solid, unless the face also holds islands of them, or bare carbon chains.", "crowding": "A fragment's binding weakens as in DFT's layers of it, or of one with the same two or more atoms other than H, and steeply beyond the densest, which a small cell can make too sharp for a large ligand. Any other, and NH3, is raised by the layer's spreading pressure times its van der Waals footprint, and if it's volatile by at most its binding. Any attraction in DFT's layers is left out, unless single atoms gather into islands. A gas with a calculated vapour pressure counts as volatile above 1e-4 Pa, a sharp switch that can itself start or stop the growth. Only this cycle's own layers lend their curves, so another cycle on this face may crowd the same fragment differently. A molecule that may lie on top of the layer takes almost no room, so one that evaporates slowly can pile up past a layer. A metal complex's saddle is raised as its reactants are, and any other by the mean of its two sides. There are no hydrogen bonds between unlike species, so NH3 and H2O are hindered too much. In 5678 of our rev-vdW-DF2 calculations of a fragment or a saddle in a layer of another, made after this rule was chosen, the mean rise was 0.52 eV, and 0.80 eV by this rule, whose mean error was 0.50 eV (77% of the rises' mean size). 40% of those layers were of O, CO, Cl or F, and 75% on pure metals. A full layer can jam, since a step's products need their whole size in it, which can give a false lack of growth. Growth can be very sensitive to those sizes: making one residue 7% smaller cut one cycle's a hundredfold, and giving fragments that differ only in H their own sizes, in place of one, moved some onsets by over 200 K, in several functionals alike. The model also assumes that H crowds only H, that bare metal atoms crowd only each other, that a co-reactant's own O, N, halogen, Si, B, Al or Zn species crowd only each other (but for O beside a halide or oxide precursor), and that all the rest crowd each other. In DFT's layers those groups do crowd each other. The assumption stands in for a real layer's defects and for reactions on top of it, so the groups' amounts can add up to more than a real face holds. One further run has a single group. Where a layer was calculated in two cells, and its lone fragment binds more strongly in the wider one than in the narrower, that gain is left out, as is any smaller repulsion."}, "checks_against_measurements": ["This model missed our pass mark against published processes (70% of each outcome right, and temperatures within 50 K, better than guessing their median and 75% in order). So did an earlier version, whose cases guided its changes. It ran at its own doses, on flat faces, and is fitted to no case, but wasn't built blind to any. Growth counted, self-limited or not, at any temperature that the paper tried, unless one foreign solid stayed favoured. The figures are rev-vdW-DF2's. Its new cases are too few for a pass. Of 6 processes that grew the metal, it grew it in 3, but all of those are just old cases with one more dose. In 6 that grew an oxide or a nitride, it grew no metal, but nothing else either. For 7 precursors, its temperatures of decomposition were a mean 219 K from the published ones (42% of the absolute temperature; +162 K with its sign), or 120 K (23%; +40 K) if their carbon can become graphite, against 85 K for guessing their median. Many of the published ones are only upper bounds, and one is disputed. On the old cases, which are no test of the changes, it grew the metal in 19 of the 24 that did (RPBE in 4, and rev-vdW-DF2 in 2 if every adsorbate crowds every other), and wrongly in 3 of the 11 that didn't. It was off by 78 K (16%; +58 K) in 18 lowest reported temperatures of growth, against 47 K for guessing, and by 267 K (50%; +255 K) in 8 of decomposition, or 126 K (24%; +37 K) with graphite, against 86 K. Temperatures outside 50 to 650 °C count as those ends, and without graphite 9 of the 15 precursors didn't decompose below 650 °C. Most of the processes that grew the metal burn the ligands of Ru, Rh or Ir, and none confirms the model's growth from a chloride, or of a silicide or an aluminide.", "Against the tabulated enthalpies of 26 whole reactions of 12 precursors (halides, carbonyls and RuO₄), for each molecule of precursor, the mean absolute error was 1.57 eV (47% of the mean size) in rev-vdW-DF2, 1.59 (47%) in r²SCAN+rVV10, 1.94 (57%) in optB88-vdW and 1.76 (52%) in RPBE. Every one was too far uphill in every method, so the methods' spread doesn't show this error. VASP repeated three of them in all but RPBE, and was a further 0.05 to 0.36 eV uphill (2% to 13% of the error). In rev-vdW-DF2, 93 differences between them of over 0.3 eV (5.1 on average) were 15% off, and 95% had the right sign. So rev-vdW-DF2 missed our pass mark (0.5 eV and 15%). For 3 that burn two precursors' ligands, the mean absolute error was 5.53 eV (8.9% of the mean size) in rev-vdW-DF2, 4.46 (7.1%) in r²SCAN+rVV10, 5.67 (9.1%) in optB88-vdW and 4.88 (7.8%) in RPBE. So rev-vdW-DF2 missed our pass mark (the same).", "Against 15 barriers of small molecules on Ru, Rh, Ir and NiAl, derived from measurements (three are those of functionals that match molecular beams, one of them RPBE), the mean absolute error was 0.41 eV (46% of the mean size) in rev-vdW-DF2, 0.50 (55%) in r²SCAN+rVV10, 0.35 (39%) in optB88-vdW and 0.16 (18%) in RPBE. On average rev-vdW-DF2 put the 7 from the gas 0.56 eV (77%) too low, the 5 splittings on the surface 0.29 eV (31%) too low and the 3 recombinations 0.28 eV (22%) too high. In rev-vdW-DF2, 29 differences between them of over 0.2 eV (0.87 on average) were 58% off, and 86% had the right sign. So rev-vdW-DF2 missed our pass mark (0.2 eV and 25%, with differences under 50% off and 85% right in sign). RPBE met it. Trends between faces are barely tested. No measured case had a halogen, a precursor or a large ligand, or was on Mo or a silicide.", "Against 9 binding energies of H, O and small molecules on Ru, Rh and Ir, derived from measurements, the mean absolute error was 0.33 eV (29% of the mean size) in rev-vdW-DF2, 0.49 (43%) in r²SCAN+rVV10, 0.33 (29%) in optB88-vdW and 0.29 (25%) in RPBE. In rev-vdW-DF2, all of them were too strong. RPBE's error is mostly that of NH₃ and two alkanes, which it binds too weakly or not at all. In rev-vdW-DF2, 7 differences between them of over 0.2 eV (0.61 on average) were 25% off, and 100% had the right sign. So rev-vdW-DF2 missed our pass mark (0.2 eV and 25%, with differences under 50% off and 85% right in sign). Trends between faces are barely tested. No measured case had a halogen, a precursor or a large ligand, or was on Mo or a compound."], "this_network": {"fragments": 57, "steps": {"with a saddle": 76, "with no saddle on their lowest proposed path": 3, "with an estimated top": 1}, "layers": 11}, "how_steps_are_given": "All are for the bare face, and count from reactants that lie apart, so crowding changes them. A rate is the constant times each reactant's coverage, and a landing's is for one site at its dose's pressure. The bonds and the prefactor are rev-vdW-DF2's, and the prefactor goes with the electronic barrier at 300 °C. The lists of fastest steps rank only scissions, chosen transfers and desorption, and not additions or most other reverse steps, which may be faster.", "cycle": {"simulation": "rev-vdW-DF2's at 375 °C", "outcome": "self-limited growth", "its last cycle's balance for each Mo atom, to two figures, without traces but with side reactions, which an endless supply of gas can make huge": "Mo(PhEt)2(g) + 19 H2O(g) → Mo(s) + 0.31 PhEt(g) + 0.35 cyclo[C(CHCH2)CHCHCHCHCH](g) + 8.1 CO2(g) + 2.6 CO(g) + 26 H2(g)", "doubt": "On a real face they may stay, or react in another way.", "route": "One closed route along that cycle's net flows, for one unit of Mo. Others run beside it, so its net reaction needn't be the balance.", "net": {"reaction": "Mo(PhEt)2(g) + 32 H2O(g) → Mo(s) + 16 CO2(g) + 42 H2(g)", "electronic energy, and free energy at 200, 300 and 400 °C with each gas at 1 bar, in eV": {"rev-vdW-DF2": [15.38, -4.85, -7.52, -10.31], "r²SCAN+rVV10": [18.71, -1.53, -4.2, -6.98], "optB88-vdW": [13.68, -6.55, -9.22, -12.01], "RPBE": [13.5, -6.74, -9.41, -12.19]}, "agreement": "The functionals agree on the sign at 300 °C, where they differ by up to 5.21 eV, or 69% of its mean size.", "by_other_methods": {"about": "Enthalpy at 298 K, partly from measurement. The gases and the solid's free atoms are in each method, in Gaussians, with rev-vdW-DF2's vibrations. The atoms condense by their elements' measured enthalpies of sublimation (CRC Handbook, 2000), and a compound forms from its elements in rev-vdW-DF2. It has no spin–orbit coupling, whose lowering of a heavy atom would put deposition further downhill. No rate or simulation uses it. Against the tabulated enthalpies of 12 reductions of gaseous halides and oxides by H₂, the mean absolute error was 0.46 eV (20% of the mean size) in ωB97M-V, 0.55 (23%) in ωB97M(2) and 0.35 (15%) in CCSD(T). So ωB97M-V missed our pass mark (0.5 eV and 15%). On the 26 reactions by which the slabs' methods were checked, the mean absolute error was 0.72 eV (21% of the mean size) in ωB97M-V, 0.85 (25%) in ωB97M(2) and 0.32 (9.4%) in CCSD(T). On the 3 that burn ligands, the mean absolute error was 1.68 eV (2.7% of the mean size) in ωB97M-V, 1.68 (2.7%) in ωB97M(2) and 0.32 (2.1%) in CCSD(T) (on the 1 that gave a value). No scored case had Rh or Ir.", "enthalpy_at_25_°C_eV": {"CCSD(T)": 13.81, "ωB97M-V": 13.41, "ωB97M(2)": 13.06}}}, "doses": [{"dose": "Mo(PhEt)2", "sum": "Mo(PhEt)2(g) → Mo(s) + 10 H2(g) + 16 C*", "steps": [{"step": "Mo(PhEt)2(g) → Mo(PhEt)2*", "rev-vdW-DF2": [-5.75, 0.0, 3.7, 3.6, 3.6], "r²SCAN+rVV10": [-6.38, 0.0, 3.7, 3.6, 3.6], "optB88-vdW": [-5.53, 0.0, 3.7, 3.6, 3.6], "RPBE": [-2.89, 0.0, 3.7, 3.6, 3.6]}, {"step": "Mo(PhEt)2* → Mo(PhEt)* + PhEt*", "rev-vdW-DF2": [-0.47, 0.33, 9.3, 10.0, 10.4], "r²SCAN+rVV10": [-0.58, 0.38, 8.8, 9.6, 10.1], "optB88-vdW": [-0.36, 0.26, 10.0, 10.6, 10.9], "RPBE": [-0.09, 0.27, 9.9, 10.5, 10.9], "bonds_at_the_saddle": "Mo–C 3.25 Å", "log10_prefactor": 12.9}, {"step": "Mo(PhEt)* → Mo(cyclo[C(CHCH3)CHCHCHCHCH])* + H*", "rev-vdW-DF2": [-0.58, 0.34, 10.0, 10.6, 11.0], "r²SCAN+rVV10": [-0.63, 0.43, 9.1, 9.8, 10.4], "optB88-vdW": [-0.69, 0.27, 10.7, 11.2, 11.5], "RPBE": [-0.88, 0.1, 12.5, 12.7, 12.8], "bonds_at_the_saddle": "C–H 1.49 Å", "log10_prefactor": 13.6}, {"step": "Mo(cyclo[C(CHCH3)CHCHCHCHCH])* → Mo* + cyclo[C(CHCH3)CHCHCHCHCH]*", "note": "Its lowest proposed path had no saddle. Any further barrier is the height of a pose on that path over the lowest one.", "rev-vdW-DF2": [-0.19, 10.9, 11.2, 11.4], "r²SCAN+rVV10": [-0.25, 0.2, 11.1, 11.4, 11.6], "optB88-vdW": [-0.11, 0.29, 10.2, 10.6, 10.9], "RPBE": [0.05, 0.45, 8.4, 9.2, 9.7], "log10_prefactor": 13.1}, {"step": "PhEt* → cyclo[C(CHCH3)CHCHCHCHCH]* + H*", "rev-vdW-DF2": [-0.94, 0.18, 11.9, 12.1, 12.3], "r²SCAN+rVV10": [-1.07, 0.19, 11.8, 12.0, 12.2], "optB88-vdW": [-0.92, 0.19, 11.9, 12.1, 12.2], "RPBE": [-0.8, 0.29, 10.8, 11.2, 11.5], "bonds_at_the_saddle": "C–H 1.44 Å", "log10_prefactor": 13.7}, {"step": "cyclo[C(CHCH3)CHCHCHCHCH]* → cyclo[C(CHCH2)CHCHCHCHCH]* + H*", "times": "2", "rev-vdW-DF2": [-0.49, 0.36, 10.1, 10.5, 10.9], "r²SCAN+rVV10": [-0.61, 0.34, 10.3, 10.7, 11.0], "optB88-vdW": [-0.43, 0.42, 9.4, 10.0, 10.4], "RPBE": [-0.31, 0.41, 9.5, 10.1, 10.5], "bonds_at_the_saddle": "C–H 1.48 Å", "log10_prefactor": 13.7}, {"step": "cyclo[C(CHCH2)CHCHCHCHCH]* → cyclo[C(CHCH)CHCHCHCHCH]* + H*", "times": "2", "rev-vdW-DF2": [-0.24, 0.84, 6.2, 7.5, 8.4], "r²SCAN+rVV10": [-0.31, 0.88, 5.8, 7.2, 8.1], "optB88-vdW": [-0.19, 0.97, 4.9, 6.4, 7.4], "RPBE": [-0.16, 1.17, 2.8, 4.6, 5.9], "bonds_at_the_saddle": "C–H 1.72 Å", "log10_prefactor": 14.9}, {"step": "cyclo[C(CHCH)CHCHCHCHCH]* → cyclo[C(CHCH)CCHCHCHCH]* + H*", "times": "2", "rev-vdW-DF2": [-0.2, 0.78, 6.3, 7.4, 8.2], "r²SCAN+rVV10": [-0.21, 0.84, 5.6, 6.9, 7.8], "optB88-vdW": [-0.09, 0.94, 4.6, 6.0, 7.0], "RPBE": [0.13, 1.14, 2.4, 4.3, 5.6], "bonds_at_the_saddle": "C–H 1.62 Å", "log10_prefactor": 14.3}, {"step": "cyclo[C(CHCH)CCHCHCHCH]* → cyclo[C(CHCH)CCCHCHCH]* + H*", "times": "2", "rev-vdW-DF2": [-0.97, 0.15, 12.4, 12.6, 12.7], "r²SCAN+rVV10": [-1.05, 0.16, 12.4, 12.5, 12.7], "optB88-vdW": [-0.99, 0.18, 12.1, 12.3, 12.5], "RPBE": [-1.05, 0.16, 12.4, 12.6, 12.7], "bonds_at_the_saddle": "C–H 1.44 Å", "log10_prefactor": 13.9}, {"step": "cyclo[C(CHCH)CCCHCHCH]* → cyclo[C(CHC)CCCHCHCH]* + H*", "times": "2", "rev-vdW-DF2": [-0.5, 0.44, 9.8, 10.4, 10.9], "r²SCAN+rVV10": [-0.57, 0.49, 9.3, 10.0, 10.6], "optB88-vdW": [-0.52, 0.46, 9.6, 10.3, 10.8], "RPBE": [-0.54, 0.47, 9.5, 10.2, 10.7], "bonds_at_the_saddle": "C–H 1.68 Å", "log10_prefactor": 14.3}, {"step": "cyclo[C(CHC)CCCHCHCH]* → cyclo[C(CC)CCCHCHCH]* + H*", "times": "2", "rev-vdW-DF2": [-0.19, 1.03, 3.6, 5.3, 6.5], "r²SCAN+rVV10": [-0.28, 1.06, 3.2, 5.0, 6.2], "optB88-vdW": [-0.2, 1.04, 3.4, 5.2, 6.4], "RPBE": [-0.18, 1.07, 3.0, 4.9, 6.1], "bonds_at_the_saddle": "C–H 1.68 Å", "log10_prefactor": 14.3}, {"step": "cyclo[C(CC)CCCHCHCH]* → CCHCHCHC(C)CC*", "times": "2", "rev-vdW-DF2": [0.15, 0.88, 4.9, 6.4, 7.5], "r²SCAN+rVV10": [0.03, 0.86, 5.1, 6.6, 7.7], "optB88-vdW": [0.21, 0.97, 4.0, 5.7, 6.9], "RPBE": [0.88, 4.9, 6.4, 7.5], "bonds_at_the_saddle": "C–C 2.07 Å", "log10_prefactor": 14.2}, {"step": "CCHCHCHC(C)CC* → CCHCHCHCC* + C2*", "times": "2", "rev-vdW-DF2": [-0.79, 0.34, 9.9, 10.5, 11.0], "r²SCAN+rVV10": [-0.86, 0.36, 9.7, 10.3, 10.8], "optB88-vdW": [-0.79, 0.35, 9.8, 10.4, 10.9], "RPBE": [-0.87, 0.34, 9.8, 10.5, 10.9], "bonds_at_the_saddle": "C–C 1.95 Å", "log10_prefactor": 13.5}, {"step": "CCHCHCHCC* → CCCHCHCC* + H*", "times": "2", "rev-vdW-DF2": [-0.13, 0.95, 4.9, 6.4, 7.4], "r²SCAN+rVV10": [-0.28, 1.01, 4.2, 5.8, 7.0], "optB88-vdW": [-0.16, 1.0, 4.4, 5.9, 7.1], "RPBE": [-0.32, 1.06, 3.7, 5.4, 6.6], "bonds_at_the_saddle": "C–H 1.71 Å", "log10_prefactor": 14.7}, {"step": "CCCHCHCC* → CCCHCCC* + H*", "times": "2", "rev-vdW-DF2": [0.08, 1.0, 3.7, 5.3, 6.5], "r²SCAN+rVV10": [0.0, 1.02, 3.5, 5.2, 6.3], "optB88-vdW": [0.1, 1.1, 2.7, 4.5, 5.7], "RPBE": [0.23, 1.23, 1.3, 3.4, 4.8], "bonds_at_the_saddle": "C–H 1.52 Å", "log10_prefactor": 14.2}, {"step": "CCCHCCC* → CHCCC* + C2*", "times": "2", "rev-vdW-DF2": [-0.64, 0.66, 7.1, 8.1, 8.9], "r²SCAN+rVV10": [-0.7, 0.68, 6.9, 8.0, 8.8], "optB88-vdW": [-0.49, 0.84, 5.2, 6.6, 7.6], "RPBE": [-0.47, 0.85, 5.1, 6.5, 7.5], "bonds_at_the_saddle": "C–C 1.93 Å", "log10_prefactor": 14.0}, {"step": "CHCCC* → CHC* + C2*", "times": "2", "rev-vdW-DF2": [-0.75, 0.38, 9.3, 10.0, 10.5], "r²SCAN+rVV10": [-0.92, 0.38, 9.3, 10.0, 10.5], "optB88-vdW": [-0.83, 0.37, 9.4, 10.1, 10.5], "RPBE": [-0.84, 0.39, 9.2, 9.9, 10.4], "bonds_at_the_saddle": "C–C 1.95 Å", "log10_prefactor": 13.3}, {"step": "CHC* → C2* + H*", "times": "2", "rev-vdW-DF2": [-0.21, 0.73, 6.6, 7.7, 8.6], "r²SCAN+rVV10": [-0.31, 0.73, 6.5, 7.7, 8.5], "optB88-vdW": [-0.24, 0.76, 6.2, 7.4, 8.3], "RPBE": [-0.24, 0.77, 6.1, 7.3, 8.2], "bonds_at_the_saddle": "C–H 1.43 Å", "log10_prefactor": 14.1}, {"step": "C2* → 2 C*", "times": "8", "rev-vdW-DF2": [0.3, 1.63, -3.6, -0.7, 1.4], "r²SCAN+rVV10": [0.34, 1.74, -4.8, -1.6, 0.6], "optB88-vdW": [0.32, 1.66, -3.9, -0.9, 1.2], "RPBE": [0.36, 1.64, -3.7, -0.7, 1.4], "bonds_at_the_saddle": "C–C 1.97 Å", "log10_prefactor": 13.6}, {"step": "2 H* → H2*", "times": "10", "rev-vdW-DF2": [1.09, 1.13, 1.6, 3.8, 5.3], "r²SCAN+rVV10": [1.22, 1.23, 0.1, 2.6, 4.3], "optB88-vdW": [1.1, 1.15, 1.4, 3.6, 5.1], "RPBE": [1.1, 1.13, 1.5, 3.7, 5.2], "bonds_at_the_saddle": "H–H 1.11 Å", "log10_prefactor": 13.7}, {"step": "H2* → H2(g)", "times": "10", "rev-vdW-DF2": [0.44, 0.44, 10.3, 11.0, 11.5], "r²SCAN+rVV10": [0.57, 0.57, 8.9, 9.9, 10.5], "optB88-vdW": [0.41, 0.41, 10.6, 11.3, 11.8], "RPBE": [0.27, 0.27, 12.1, 12.5, 12.8], "log10_prefactor": 14.9}, {"step": "Mo* → Mo(s)", "reaction_energy_eV": {"rev-vdW-DF2": -0.52, "r²SCAN+rVV10": -0.58, "optB88-vdW": -0.5, "RPBE": -0.5}}]}, {"dose": "H2O", "sum": "32 H2O(g) + 16 C* → 16 CO2(g) + 32 H2(g)", "steps": [{"step": "H2O(g) → H2O*", "times": "32", "rev-vdW-DF2": [-0.85, 0.0, 5.3, 5.2, 5.2], "r²SCAN+rVV10": [-0.98, 0.0, 5.3, 5.2, 5.2], "optB88-vdW": [-0.85, 0.0, 5.3, 5.2, 5.2], "RPBE": [-0.47, 0.0, 5.3, 5.2, 5.2]}, {"step": "CO2* → CO2(g)", "times": "16", "rev-vdW-DF2": [2.07, 2.07, -5.6, -1.8, 0.9], "r²SCAN+rVV10": [2.34, 2.34, -8.4, -4.1, -1.1], "optB88-vdW": [2.05, 2.05, -5.3, -1.5, 1.1], "RPBE": [1.08, 1.08, 5.0, 7.0, 8.3], "log10_prefactor": 16.5}, {"step": "H2* → H2(g)", "times": "32", "values": "as above"}, {"step": "H2O* + O* → 2 OH*", "times": "32", "note": "Its lowest proposed path had no saddle. Any further barrier is the height of a pose on that path over the lowest one.", "rev-vdW-DF2": [-0.94, 0.0, 12.7, 12.5, 12.3], "r²SCAN+rVV10": [-1.05, 0.0, 12.7, 12.5, 12.3], "optB88-vdW": [-0.99, 0.0, 12.7, 12.5, 12.3], "RPBE": [-1.0, 9.8, 10.1, 10.3], "log10_prefactor": 12.5}, {"step": "OH* → H* + O*", "times": "64", "rev-vdW-DF2": [-0.78, 0.82, 5.7, 7.0, 7.9], "r²SCAN+rVV10": [-0.85, 0.89, 4.9, 6.3, 7.3], "optB88-vdW": [-0.78, 0.89, 5.0, 6.4, 7.3], "RPBE": [-0.66, 1.02, 3.6, 5.2, 6.3], "bonds_at_the_saddle": "O–H 1.29 Å", "log10_prefactor": 14.1}, {"step": "C* + O* → CO*", "times": "16", "rev-vdW-DF2": [1.35, 1.9, -6.9, -3.4, -0.9], "r²SCAN+rVV10": [1.5, 2.06, -8.6, -4.8, -2.1], "optB88-vdW": [1.36, 1.9, -6.9, -3.4, -0.9], "RPBE": [1.21, 1.83, -6.2, -2.8, -0.4], "bonds_at_the_saddle": "C–O 1.81 Å", "log10_prefactor": 13.3}, {"step": "CO* + O* → CO2*", "times": "16", "rev-vdW-DF2": [1.21, 1.62, -5.1, -2.0, 0.1], "r²SCAN+rVV10": [1.28, 1.73, -6.2, -3.0, -0.7], "optB88-vdW": [1.2, 1.6, -4.9, -1.9, 0.2], "RPBE": [1.24, 1.69, -5.8, -2.6, -0.4], "bonds_at_the_saddle": "C–O 1.65 Å", "log10_prefactor": 12.2}, {"step": "2 H* → H2*", "times": "32", "values": "as above"}]}]}, "competing_reactions": {"fastest_steps_of_each_reactant_and_ligand": {"Mo(PhEt)2*": [{"step": "Mo(PhEt)2* → Mo(PhEt)* + PhEt*", "values": "as above"}, {"step": "Mo(PhEt)2* → Mo(cyclo[C(CHCH3)CHCHCHCHCH])(PhEt)* + H*", "rev-vdW-DF2": [-0.76, 0.42, 9.4, 9.9, 10.3], "r²SCAN+rVV10": [-0.94, 0.43, 9.2, 9.8, 10.2], "optB88-vdW": [-0.68, 0.51, 8.4, 9.1, 9.6], "RPBE": [-0.1, 0.77, 5.7, 6.8, 7.7], "bonds_at_the_saddle": "C–H 1.57 Å", "log10_prefactor": 13.6}, {"step": "Mo(PhEt)2* → Mo(PhEt)2(g)", "rev-vdW-DF2": [5.75, 5.75, -44.2, -33.4, -25.8], "r²SCAN+rVV10": [6.38, 6.38, -50.9, -38.9, -30.5], "optB88-vdW": [5.53, 5.53, -41.9, -31.5, -24.2], "RPBE": [2.89, 2.89, -13.7, -8.2, -4.4], "log10_prefactor": 17.2}], "H2O*": [{"step": "H2O* + O* → 2 OH*", "values": "as above"}, {"step": "H2O* → OH* + H*", "rev-vdW-DF2": [-1.72, 0.36, 10.4, 10.7, 11.0], "r²SCAN+rVV10": [-1.91, 0.39, 10.0, 10.4, 10.7], "optB88-vdW": [-1.76, 0.38, 10.2, 10.5, 10.8], "RPBE": [-1.67, 0.54, 8.5, 9.2, 9.7], "bonds_at_the_saddle": "O–H 1.29 Å", "log10_prefactor": 13.9}, {"step": "H2O* → H2O(g)", "rev-vdW-DF2": [0.85, 0.85, 6.8, 8.2, 9.1], "r²SCAN+rVV10": [0.98, 0.98, 5.4, 7.1, 8.2], "optB88-vdW": [0.85, 0.85, 6.8, 8.2, 9.2], "RPBE": [0.47, 0.47, 10.8, 11.5, 12.0], "log10_prefactor": 15.7}], "PhEt*": [{"step": "PhEt* → cyclo[C(CHCH3)CHCHCHCHCH]* + H*", "values": "as above"}, {"step": "PhEt* → PhEt(g)", "rev-vdW-DF2": [2.62, 2.62, -10.0, -5.0, -1.6], "r²SCAN+rVV10": [3.01, 3.01, -14.1, -8.4, -4.5], "optB88-vdW": [2.41, 2.41, -7.8, -3.2, 0.0], "RPBE": [0.84, 0.84, 9.0, 10.7, 11.8], "log10_prefactor": 18.0}]}, "the_precursor_alone": {"gases_given_off_less_taken_up_per_nm2": {"H2(g)": 7.8, "Mo(PhEt)2(g)": -0.78}, "left_on_each_nm2": {"C2*": 5.0, "C*": 2.4}, "one_of_its_routes": "Mo(PhEt)2(g) → Mo(s) + 10 H2(g) + 8 C2*", "steps": [{"step": "Mo(PhEt)2(g) → Mo(PhEt)2*", "values": "as above"}, {"step": "Mo(PhEt)2* → Mo(PhEt)* + PhEt*", "values": "as above"}, {"step": "Mo(PhEt)* → Mo(cyclo[C(CHCH3)CHCHCHCHCH])* + H*", "values": "as above"}, {"step": "Mo(cyclo[C(CHCH3)CHCHCHCHCH])* → Mo* + cyclo[C(CHCH3)CHCHCHCHCH]*", "values": "as above"}, {"step": "PhEt* → cyclo[C(CHCH3)CHCHCHCHCH]* + H*", "values": "as above"}, {"step": "cyclo[C(CHCH3)CHCHCHCHCH]* → cyclo[C(CHCH2)CHCHCHCHCH]* + H*", "times": "2", "values": "as above"}, {"step": "cyclo[C(CHCH2)CHCHCHCHCH]* → cyclo[C(CHCH)CHCHCHCHCH]* + H*", "times": "2", "values": "as above"}, {"step": "cyclo[C(CHCH)CHCHCHCHCH]* → cyclo[C(CHCH)CCHCHCHCH]* + H*", "times": "2", "values": "as above"}, {"step": "cyclo[C(CHCH)CCHCHCHCH]* → cyclo[C(CHCH)CCCHCHCH]* + H*", "times": "2", "values": "as above"}, {"step": "cyclo[C(CHCH)CCCHCHCH]* → cyclo[C(CHC)CCCHCHCH]* + H*", "times": "2", "values": "as above"}, {"step": "cyclo[C(CHC)CCCHCHCH]* → cyclo[C(CC)CCCHCHCH]* + H*", "times": "2", "values": "as above"}, {"step": "cyclo[C(CC)CCCHCHCH]* → CCHCHCHC(C)CC*", "times": "2", "values": "as above"}, {"step": "CCHCHCHC(C)CC* → CCHCHCHCC* + C2*", "times": "2", "values": "as above"}, {"step": "CCHCHCHCC* → CCCHCHCC* + H*", "times": "2", "values": "as above"}, {"step": "CCCHCHCC* → CCCHCCC* + H*", "times": "2", "values": "as above"}, {"step": "CCCHCCC* → CHCCC* + C2*", "times": "2", "values": "as above"}, {"step": "CHCCC* → CHC* + C2*", "times": "2", "values": "as above"}, {"step": "CHC* → C2* + H*", "times": "2", "values": "as above"}, {"step": "2 H* → H2*", "times": "10", "values": "as above"}, {"step": "H2* → H2(g)", "times": "10", "values": "as above"}, {"step": "Mo* → Mo(s)", "values": "as above"}]}, "by_thermodynamics": {"about": "Each reactant's most favourable overall reaction by itself or with the film, whatever its rate, among the calculated solids and this network's gases, by rev-vdW-DF2's free energy at 300 °C.", "Mo(PhEt)2": {"reaction": "31 Mo(s) + Mo(PhEt)2(g) → 16 Mo2C(s) + 10 H2(g)", "electronic energy, and free energy at 200, 300 and 400 °C with each gas at 1 bar, in eV": {"rev-vdW-DF2": [-8.81, -16.41, -17.45, -18.54], "r²SCAN+rVV10": [-7.02, -14.62, -15.66, -16.75], "optB88-vdW": [-8.04, -15.63, -16.67, -17.76], "RPBE": [-4.61, -12.21, -13.25, -14.34]}, "agreement": "The functionals agree on the sign at 300 °C, where they differ by up to 4.20 eV, or 27% of its mean size."}, "H2O": {"reaction": "1/2 Mo(s) + H2O(g) → 1/2 MoO2(s) + H2(g)", "electronic energy, and free energy at 200, 300 and 400 °C with each gas at 1 bar, in eV": {"rev-vdW-DF2": [-0.71, -0.67, -0.63, -0.59], "r²SCAN+rVV10": [-0.76, -0.72, -0.67, -0.63], "optB88-vdW": [-0.9, -0.86, -0.81, -0.77], "RPBE": [-0.23, -0.19, -0.15, -0.11]}, "agreement": "The functionals agree on the sign at 300 °C, where they differ by up to 0.66 eV, or 117% of its mean size."}}, "decomposition_in_the_gas": {"method": "Single points in Gaussian bases in our DFT code, on PBE0-D3(BJ) structures, for the single steps that a search with the learned potential OrbMol-v2 found likeliest. Saddles have transition-state theory's rates, and bonds that break without one a ceiling, from rejoining at every collision. The rates are for 10 Pa of the vapour in 100 Pa of N2, and are forward ones alone, so less is lost where the products rejoin. Surfaces, chains and routes of several steps aren't counted, and can be far faster. Against 5 measured rates of silanes' and aluminium alkyls' eliminations at high pressure, the rates were off by a mean factor of 18.1 in ωB97M-V, 19.8 in PBE0-D3(BJ) and 86.0 in r²SCAN-D4. As free-energy barriers, in ωB97M-V, 8 differences between them of over 0.2 eV (0.68 on average) were 29% off, and 100% had the right sign. So ωB97M-V missed our pass mark (tenfold, with differences under 50% off and 85% right in sign). No transition metal's rate was checked, nor the slowing at low pressure. These rates aren't in the simulation.", "Mo(PhEt)2": {"fastest_at_400_°C": "Mo(PhEt)2 → Mo(cyclo[C(CH2)CHCHCHCHCH])(PhEt) + CH3", "log10 of a ceiling on the calculated channels' forward rate per second at 200, 300 and 400 °C": {"ωB97M-V": [-14.9, -8.8, -4.5], "PBE0-D3(BJ)": [-14.3, -8.4, -4.2], "r²SCAN-D4": [-11.4, -6.0, -2.1], "ωB97M(2)": [-17.5, -11.0, -6.4]}}, "H2O": {"fastest_at_400_°C": "H2O → OH + H", "log10 of a ceiling on the calculated channels' forward rate per second at 200, 300 and 400 °C": {"ωB97M-V": [-45.4, -36.0, -29.4], "PBE0-D3(BJ)": [-44.1, -35.0, -28.5], "r²SCAN-D4": [-44.1, -34.9, -28.5], "ωB97M(2)": [-45.7, -36.3, -29.6], "CCSD(T)": [-45.7, -36.3, -29.6]}}}}, "simulated_growth": {"about": "Simulated every 25 °C. Growth is the metal's atoms a nm² in the last cycle, and counts from 0.15. It's unlimited, as in chemical vapour deposition, if it's over 30 or if a dose of the precursor by itself still deposits over a quarter as much after 200 to 1,900 s of it, on the shared steps, which lack any traps or routes that this cycle's add. That deposit may then still be changing, by tenfold or more. What one reactant deposits otherwise is named at about that share, and etching is a net loss of the metal. Such rates assume an endless supply of gas. Self-limited growth needn't be saturated, since the cycle may clear the residues that stop a reactant by itself. A window is where growth is self-limited, the metal's share of the deposit is within 9 at.% of the film's, the precursor doesn't go on depositing with its residues, and no foreign solid is named. One is named only if it's favoured at the end of every dose (in unlimited growth, of the precursor's), among the elements and the incomplete set of compounds, nearly all binary, that were calculated. The face also has to hold over one atom a nm² of each of its foreign elements, even if only in whole ligands, so a solid may be favoured within a window too. Of several, the one that gains most for each of its atoms is named, though another may be more stable. Wherever growth passed those tests as self-limited, up to five cycles were also run with the precursor's dose 100 times as long, and likewise with that of any co-reactant with Al or Zn. The precursor's part of a deposit is its metal, and that co-reactant's is all the rest. Unless that part was then under 4.5 atoms a nm², or under 7.5 times the usual growth, whole runs followed with the dose 10 and 100 times as long, and one that swings gives its mean. A rise from one length to the next is steep if each usual dose's length adds over 0.15 atoms a nm², and over a quarter of the usual growth. Growth doesn't count as self-limited where that part passes 45 atoms a nm² (80 for the precursor on a metal, with a co-reactant of Si or B, or with one of Al or Zn where the precursor alone deposits under 0.15) with or after a steep rise, even if it then levels off. Where the hundredfold dose gave under 45, but over 13.5 and over 22.5 times the usual growth, a dose 1,000 times as long was run too, which counts only if its own rise is steep. All those runs start from the clean face, which a longer dose can poison sooner, so a rise can be missed. All four functionals put every checked deposition from a halide, a carbonyl or RuO4 too far uphill, by about half of its enthalpy's mean size, so a lack of growth, or etching, may be false even where they agree.", "doubt": "In the model all sites are alike, and each fragment and top has the best place that was found, so on this face every site can act as the step's edge, and the terraces have no paths of their own. As the precursor lands, a ligand already lets go of much of its hold on the metal, so its binding includes that, and its first barriers aren't those of the whole molecule. Whether a search finds such a form is partly chance, and can make similar precursors' binding differ by over 2 eV. The precursor's carbon has no sink in the model's main runs, so any that stays shuts the face, and limits the growth by assumption. A lack of deposition by the precursor alone, or a window's upper end, is therefore no sign that it's stable. Only bare C atoms and chains become graphite, so any other fragments can jam the face, and delay that by over 100 K. Only thresholds tell the two apart, so it may still rise in step with the dose. Near or below the simulated amounts of C* and O*, DFT's layers rebuild the face or react, so their saturation is unsure, and a real face may go on reacting. Whether rev-vdW-DF2 has a window rests on which adsorbates are assumed to crowd each other.", "rev-vdW-DF2": {"outcomes": {"50 to 200 °C": "no growth of Mo, with solid MoO2 favoured", "225 to 275 °C": "self-limited growth, with solid MoO2 favoured", "300 °C": "self-limited growth, with solid Mo2C favoured", "325 to 650 °C": "self-limited growth"}, "°C": [100, 150, 200, 250, 300, 350], "Mo in a cycle": [0, 0, 0.87], "Mo from the precursor alone, with no sink for its carbon": [0, 0, 0, 0, 0, 0], "Mo from the precursor alone, if its residues can form solids, and its carbon graphite, with no barrier": [0, 0, 2.3, 120000, 120000], "atoms a nm² in a cycle with longer doses of Mo(PhEt)2": {"375 °C": {"times as long": [10, 100], "Mo": [3.6, 12]}}, "C left in broken ligands by its first dose": [16, 12], "at_200_°C_where_the_cycles_give_no_growth": {"left_on_each_nm2": {"O*": 16, "C*": 8.7, "H*": 1.4, "CO2*": 0.24}, "most_limiting_step": "H2O* + O* → 2 OH*, in the dose and purge of H2O. Its barrier on the bare face is 0.00 eV. Made ten times faster both ways, it raises the growth a few cycles later from 0.077 to 0.26, the most of 27 tried that pile up no residue. Over the last 20 of 200 more cycles the mean growth is 0.26 with that haste, and 0.077 without."}}, "r²SCAN+rVV10": {"outcomes": {"50 to 225 °C": "no growth of Mo, with solid MoO2 favoured", "250 to 350 °C": "self-limited growth, with solid MoO2 favoured", "375 to 650 °C": "self-limited growth"}, "°C": [100, 150, 200, 250, 300, 350], "Mo in a cycle": [0, 0, 0.016], "Mo from the precursor alone, with no sink for its carbon": [0, 0, 0.0057, 0, 0, 0, 0], "Mo from the precursor alone, if its residues can form solids, and its carbon graphite, with no barrier": [0, 0], "at_225_°C_where_the_cycles_give_no_growth": {"left_on_each_nm2": {"C*": 8.8, "H*": 7.5, "CO2*": 0.18}, "most_limiting_step": "H2O* + O* → 2 OH*, in the dose and purge of H2O. Its barrier on the bare face is 0.00 eV. Made ten times faster both ways, it raises the growth a few cycles later from 0.065 to 0.23, the most of 26 tried that pile up no residue. Over the last 20 of 200 more cycles the mean growth is 0.23 with that haste, and 0.065 without."}}, "optB88-vdW": {"outcomes": {"50 to 200 °C": "no growth of Mo, with solid MoO2 favoured", "225 to 275 °C": "self-limited growth, with solid MoO2 favoured", "300 °C": "growth, with solid Mo2C favoured; the deposit rises steeply with a longer dose of Mo(PhEt)2, to several layers", "325 °C": "self-limited growth", "350 °C": "growth; the deposit rises steeply with a longer dose of Mo(PhEt)2, to several layers", "375 °C": "growth; the deposit rises steeply with a longer dose of Mo(PhEt)2, to several layers; the precursor by itself deposits more if its residues can form Mo2C", "400 to 575 °C": "unlimited growth, with solid MoC favoured; the precursor by itself deposits more if its residues can form Mo2C", "600 °C": "unlimited growth, with solid MoC favoured; the precursor by itself deposits more if its residues can form MoC", "625 to 650 °C": "unlimited growth, with solid MoC favoured"}, "°C": [100, 150, 200, 250, 300, 350], "Mo in a cycle": [0, 0], "Mo from the precursor alone, with no sink for its carbon": [0, 0.0067, 0, 0, 0, 0, 0], "the same if its residues can form solids": [0, 0.0067, 0, 0, 0, 0], "Mo from the precursor alone, if its residues can form solids, and its carbon graphite, with no barrier": [0, 120000], "atoms a nm² in a cycle with longer doses of Mo(PhEt)2": {"275 °C": {"times as long": [10, 100], "Mo": [2.8, 19]}, "300 °C": {"times as long": [10, 100], "Mo": [69]}, "350 °C": {"times as long": [10, 100, 1000], "Mo": [27, 300]}, "375 °C": {"times as long": [10, 100], "Mo": [64, 270]}}, "C left in broken ligands by its first dose": [16, 12], "at_200_°C_where_the_cycles_give_no_growth": {"most_limiting_step": "H2O* + O* → 2 OH*, in the dose and purge of H2O. Its barrier on the bare face is 0.00 eV. Made ten times faster both ways, it raises the growth a few cycles later from 0.13 to 0.35, the most of 26 tried that pile up no residue. Over the last 20 of 200 more cycles the mean growth is 0.35 with that haste, and 0.13 without."}}, "RPBE": {"outcomes": {"50 °C": "unlimited growth", "75 to 125 °C": "no growth of Mo, with solid Mo2C favoured", "150 to 250 °C": "no growth of Mo, with solid C favoured", "275 °C": "unlimited growth, with solid Mo2C favoured", "300 °C": "unlimited growth, with solid Mo2C favoured; the precursor by itself deposits more if its residues can form Mo2C", "325 to 350 °C": "self-limited growth, with solid Mo2C favoured; the precursor by itself deposits more if its residues can form Mo2C", "375 °C": "growth, with solid Mo2C favoured; the deposit rises steeply with a longer dose of Mo(PhEt)2, to several layers; the precursor by itself deposits more if its residues can form Mo2C", "400 to 650 °C": "unlimited growth, with solid Mo2C favoured; the precursor by itself deposits more if its residues can form Mo2C"}, "°C": [100, 150, 200, 250, 300, 350], "Mo in a cycle": [0, 0, 0, 0, 38, 83000], "Mo from the precursor alone, with no sink for its carbon": [0, 0, 0, 0, 0, 0, 0], "the same if its residues can form solids": [0, 0, 0, 0, 34000, 68000, 120000], "Mo from the precursor alone, if its residues can form solids, and its carbon graphite, with no barrier": [0, 150000, 140000, 130000, 120000, 0, 120000], "atoms a nm² in a cycle with longer doses of Mo(PhEt)2": {"375 °C": {"times as long": [10, 100], "Mo": [10, 580000, 2800000]}}, "still_changing_in_the_last_cycle": "50 °C", "C left in broken ligands by its first dose": [15, 15]}, "rev-vdW-DF2, if every adsorbate crowds every other": {"50 °C": "no growth of Mo", "75 to 125 °C": "no growth of Mo, with solid MoO2 favoured", "150 to 175 °C": "no growth of Mo, with solid C favoured", "200 °C": "no growth of Mo, with solid MoC favoured", "225 to 300 °C": "no growth of Mo, with solid MoO2 favoured", "325 to 350 °C": "no growth of Mo, with solid C favoured", "375 to 400 °C": "no growth of Mo, with solid C favoured; the precursor by itself deposits more if its residues can form Mo2C", "425 to 575 °C": "no growth of Mo, with solid MoO2 favoured; the precursor by itself deposits more if its residues can form Mo2C", "600 to 625 °C": "no growth of Mo, with solid MoO2 favoured", "650 °C": "no growth of Mo, with solid MoO2 favoured; the precursor by itself deposits more if its residues can form MoC"}}, "one_simulated_cycle": {"about": "Only the largest amounts are given.", "doses": [{"dose": "Mo(PhEt)2", "gases_given_off_less_taken_up": {"H2(g)": 8.6, "CO(g)": 3.0, "CO2(g)": 0.63, "cyclo[C(CHCH2)CHCHCHCHCH](g)": 0.42, "PhEt(g)": 0.38}, "left_after_its_purge": {"C2*": 1.3}}, {"dose": "H2O", "gases_given_off_less_taken_up": {"H2(g)": 23, "H2O(g)": -23, "CO2(g)": 9.2, "CO(g)": 0.28}}]}, "simulated_window_up_to_400_°C": {"optB88-vdW": "325 °C", "RPBE": "none", "rev-vdW-DF2, if every adsorbate crowds every other": "none", "what the precursor's own deposition leaves of each window if its carbon can also become graphite with no barrier": {"optB88-vdW": "none"}, "caveat": "Within rev-vdW-DF2's window, a long dose of the precursor by itself favours solid C. It might go on decomposing on that solid, which the model can't show, so a real window may end far lower.", "solids_within_a_cycle": "The model keeps such atoms on top, for another dose to remove, so a real film may be less pure, or that solid.", "self-limited growth, without the window's other conditions": {"optB88-vdW": "225 to 275 and 325 °C", "RPBE": "325 to 350 °C"}}}